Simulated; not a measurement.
{"formula": "Co3(PO4)4", "space_group": "P2_1/c", "property": "orbital make-up of the electronic states", "method": {"name": "r²SCAN+U (U = 2.3 eV on Co), with Löwdin's projections of the states", "program": "our DFT code", "known_error": "In our tests on eleven compounds of Cr to Ni, VASP's U, which acts on other orbitals than our DFT code's, gave the d states 1 to 9 points more of the valence edge, in one made the lowest empty state another band's, and moved the d states' centre up by up to 0.4 eV and the anion's p down by up to 0.6 in the five where those were compared, while another choice of orbitals often changes a share by 10 to 60% of itself."}, "notes": ["Our DFT code projects the states on free atoms' orbitals, made orthogonal by Löwdin's method, and our own script averages over energy, so counts and shares are approximate.", "A shell's centre is the mean energy of the middle 80% of its filled states, over all its element's atoms, and its marks are the means around their 10% and 90% points. Its count includes its share of the bonds, so a formally empty shell has one too.", "What a shell has below the lowest energy that is counted, as in the 2s bands of N, O and F, is left out, so its count can be short.", "Energies are from the valence-band top, and states are counted down to −12 eV. A shell may have gaps between its marks, so its centre is a mean and needn't be a level. Weight in a distant band can pull a mark far out, and the centre too.", "The U lowers the filled states of the shell that it acts on and raises the empty ones, so these figures depend on its size.", "The shares of the highest filled and the lowest empty state are means over any states that are degenerate with them. Those within 0.3 eV can differ, since a flatter band nearby can outweigh that state.", "The rest of the states lies in shells that aren't named, such as most elements' outer s, or in no orbital, as between the atoms. Most metals' empty p shells aren't projected on, so their neighbours' counts and shares take in part of that weight.", "The remaining notes are on the crystal's structure and ground state.", "In our tests on oxides, the gap in r²SCAN with a U missed measured ones by 0.5 eV on average, and was about as often too wide as too narrow.", "r²SCAN+U can choose the wrong magnetic order, or give one to a crystal that really has none."], "caution": "The crystal's structure or ground state is in some doubt; see the notes after the results.", "values": {"filled_shells": {"Co 3d": {"electrons_per_atom": 6.7, "centre_eV": -4.76, "lower_mark_eV": -7.5, "upper_mark_eV": -1.3}, "P 3p": {"electrons_per_atom": 1.0, "centre_eV": -4.96, "lower_mark_eV": -6.9, "upper_mark_eV": -2.2}, "O 2p": {"electrons_per_atom": 4.9, "centre_eV": -2.93, "lower_mark_eV": -6.8, "upper_mark_eV": -0.6}}, "shares_within_0.3_eV_of_the_valence_band_top_percent": {"O 2p": 92, "Co 3d": 6, "the rest": 2}, "shares_within_0.3_eV_of_the_conduction_band_bottom_percent": {"O 2p": 87, "Co 3d": 11, "the rest": 1}, "shares_of_the_highest_filled_state_percent": {"O 2p": 88, "Co 3d": 10, "the rest": 2}, "shares_of_the_lowest_empty_state_percent": {"O 2p": 83, "Co 3d": 15, "P 3p": 1, "the rest": 1}, "other_spins_edge_below_the_valence_band_top_eV": 0.01, "other_spins_edge_above_the_conduction_band_bottom_eV": 0.75, "top_and_bottom_have_opposite_spins": false}, "structure": {"cell": {"a": 8.458, "b": 4.913, "c": 15.417, "beta": 115.92}, "sites": [["Co", "2a", 0, 0, 0], ["Co", "4e", 0.297, 0.0782, 0.2904], ["P", "4e", 0.0226, 0.5286, 0.1426], ["P", "4e", 0.4235, 0.0398, 0.1204], ["O", "4e", -0.0403, 0.1311, 0.5449], ["O", "4e", 0.056, 0.6742, 0.6268], ["O", "4e", 0.1326, 0.5053, 0.8317], ["O", "4e", 0.1878, 0.092, 0.7213], ["O", "4e", 0.2444, 0.0795, 0.0368], ["O", "4e", 0.4126, 0.0095, 0.2158], ["O", "4e", 0.4742, 0.203, 0.8938], ["O", "4e", 0.4541, 0.7275, 0.8798]], "relaxed_in": "r²SCAN+U (U = 2.3 eV on Co)", "starting_structure": "a calculated one from the Materials Project"}, "ground_state": {"method": "r²SCAN+U", "program": "our DFT code", "energy_above_hull_meV_per_atom": 179, "magnetic_order": "ferrimagnetic", "kind_of_order_is_decided_in_this_method": false}, "notes_on_the_results": {"notes": ["The remaining notes are on the crystal's structure and ground state.", "The crystal's relaxation moved far from the starting structure.", "The electrons with a U may settle in several states, and this is the lowest that a search found in this cell."]}, "run_times": {"this_property": ["Our DFT code, r²SCAN+U single point with density of states (46 atoms, 72 k-points, 308-point k-mesh for the density of states, spin-polarised): 11 min on 16 vCPUs (Intel Xeon)."]}}